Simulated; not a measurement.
{"formula": "Ru4Rh5", "space_group": "I4/mmm", "property": "Mössbauer parameters", "of": {"nucleus": "99Ru"}, "method": {"name": "r²SCAN", "program": "dft", "known_error": "In our tests its isomer shifts missed 11 measured ones by 0.06 mm/s on average, of a range of 1.9."}, "notes": ["The parameters are for atoms at rest. Velocities are for the γ ray of 89.4 keV. The coupling is eQVzz, for the excited level's tabulated quadrupole moment Q of +231 mb (Stone, IAEA, INDC(NDS)-0833, 2021).", "The isomer shift is against Ru metal, from the density at the nucleus by a straight line that is fitted to the measured shifts of 11 sites. Four of those are complex ions, which we calculated in salts of our own choice. We haven't compared this nucleus's calculated couplings with measured ones."], "structure": {"cell": {"a": 8.047, "c": 3.79}, "sites": [["Ru", "8i", 0.3399, 0, 0], ["Rh", "2a", 0, 0, 0], ["Rh", "8h", 0.3318, 0.3318, 0]], "relaxed_in": "r²SCAN", "starting_structure": "a calculated one from the Alexandria database"}, "values": {"sites": {"Ru": {"isomer_shift_mm_per_s": 0.0, "quadrupole_coupling_mm_per_s": -0.02, "Vzz_1e21_V_per_m2": -0.23, "asymmetry": 0.11, "Vzz_axis": "at right angles to c (towards a neighbouring Rh)"}}}, "ground_state": {"method": "r²SCAN", "program": "dft", "energy_above_hull_meV_per_atom": 24, "magnetic_order": "none"}, "notes_on_the_results": {"notes": ["By Löwdin's projections, Ru's d orbitals hold 7.15 electrons, and dxy + dx²−y² − (dxz + dyz)/2 − dz² is −0.01, with z along the axis of Vzz. These counts move charge from anions to cations, so they compare only between sites with like neighbours, and to about 0.03 electron. A positive imbalance makes Vzz more positive, but uneven p orbitals, which aren't counted, often outweigh it."]}, "run_times": {"this_property": ["r²SCAN single point with electric field gradients (9 atoms, 3,000 k-points): 13 s on 16 vCPUs (AMD EPYC).", "r²SCAN single point with electric field gradients (9 atoms, 1,536 k-points): 17 s on 4 vCPUs (AMD EPYC).", "r²SCAN single point (9 atoms, 648 k-points): 16 s on 4 vCPUs (AMD EPYC).", "Together these used 5.7 vCPU-minutes."]}}